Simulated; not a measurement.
{"formula": "Ag3NbTe4", "space_group": "P-43m", "property": "Pockels effect", "method": {"name": "r²SCAN perturbation theory for χ⁽²⁾, the Raman tensors and the Born charges, and r²SCAN+rVV10 finite displacements for the vibrations at Γ, in a clamped cell at 0 K and at low optical frequency", "program": "The DFT code, with our own scripts for combining those by Veithen, Gonze and Ghosez's formula", "known_error": "In our tests on three crystals whose gaps in r²SCAN are under 1.5 eV, CdSe's r was 0.9 times the measured one, GaAs's 1.4 times, and CuCl's had the wrong sign."}, "notes": ["r is in Voigt's notation, with x, y and z along a, b and c. Symmetry gives the entries that aren't listed, and all change sign in the inverted crystal.", "Each largest value is over all polarisations of the light and directions of the field. The field's sense, which isn't given, is the one that makes r positive, and its parts' signs follow that.", "A field E changes the refractive index n by −n³rE/2.", "A direction in square brackets is a lattice vector's.", "The values leave out spin–orbit coupling.", "The remaining notes are on the crystal's structure and ground state.", "r²SCAN+rVV10 puts Cu's and Ag's filled d levels too high, so such a compound's gap is typically 0.6 to 1.1 eV too narrow, and can close."], "values": {"largest_r_pm_per_V": 0.5, "largest_n3r_pm_per_V": 9.62, "largest_n3r_over_the_permittivity_along_the_field_pm_per_V": 1.24, "of_the_largest_r": {"light_polarised": "along [111]", "field": "along [111]", "electrons_part_pm_per_V": 0.97, "ions_part_pm_per_V": -0.47, "clamped_permittivity_along_the_field": 7.74, "vibrations_that_give_most": [{"frequency_cm-1": 83, "part_pm_per_V": -0.46, "kinetic_energy": "53% on Te and 42% on Ag"}, {"frequency_cm-1": 116, "part_pm_per_V": -0.16, "kinetic_energy": "71% on Ag, 16% on Nb and 13% on Te"}, {"frequency_cm-1": 234, "part_pm_per_V": 0.15, "kinetic_energy": "69% on Nb and 27% on Te"}]}, "r_pm_per_V": {"r41": 0.43}, "electrons_parts_pm_per_V": {"r41": 0.84}, "ions_parts_pm_per_V": {"r41": -0.41}, "refractive_index": 2.686}, "structure": {"cell": {"a": 6.336}, "sites": [["Ag", "3c", 0, 0.5, 0.5], ["Nb", "1b", 0.5, 0.5, 0.5], ["Te", "4e", 0.2533, 0.2533, 0.2533]], "relaxed_in": "r²SCAN+rVV10", "starting_structure": "a calculated one, made by putting other elements into a structure from the Materials Project or the Crystallography Open Database and relaxing it with the learned potential PET-OMat"}, "ground_state": {"method": "r²SCAN+rVV10", "program": "dft", "energy_above_hull_meV_per_atom": 9, "magnetic_order": "none"}, "notes_on_the_results": {"notes": ["The electrons' response keeps r²SCAN's own gap, which is about 1.2 eV on its k-mesh, though a mesh can miss the band edges. The cell is clamped, as above its acoustic resonances, so the part that a piezoelectric strain adds is left out.", "The product n³r is largest for about the same light and field as r.", "The ratio of n³r to the clamped permittivity along the field is largest for about the same light and field as r."]}, "run_times": {"this_property": ["r²SCAN DFPT Raman tensors and χ⁽²⁾ with their ground state (8 atoms, 4×4×4 k-mesh, further k-points of its own for the field's response): 83 s on 16 vCPUs (Intel Xeon).", "r²SCAN+rVV10 finite-difference Γ-point phonons with their ground state (8 atoms, 54 k-points): 23 s on 16 vCPUs (AMD EPYC).", "r²SCAN DFPT permittivity and Born charges with their ground state (8 atoms, 54 k-points, further k-points of its own for the field's response): 31 s on 4 vCPUs (AMD EPYC).", "Together these used 30 vCPU-minutes."]}}